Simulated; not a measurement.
{"formula": "CaB12H12", "space_group": "C2/c", "property": "orbital make-up of the electronic states", "method": {"name": "r²SCAN, with Löwdin's projections of the states", "program": "our DFT code", "known_error": "In our tests on 61 crystals, our DFT code and VASP agreed within 0.05 eV on a centre and 1 point on a share nine times in ten, but another choice of orbitals often changes a share by 10 to 60% of itself, and typically moves a centre by 0.1 eV, or by 0.3 for an early metal's d and 0.7 for a metal's p."}, "notes": ["Our DFT code projects the states on free atoms' orbitals, made orthogonal by Löwdin's method, and our own script averages over energy, so counts and shares are approximate.", "A shell's centre is the mean energy of the middle 80% of its filled states, over all its element's atoms, and its marks are the means around their 10% and 90% points. Its count includes its share of the bonds, so a formally empty shell has one too.", "Energies are from the valence-band top, and states are counted down to −12 eV, or −17 for B 2p. A shell may have gaps between its marks, so its centre is a mean and needn't be a level. Weight in a distant band can pull a mark far out, and the centre too.", "The shares of the highest filled and the lowest empty state are means over any states that are degenerate with them. Those within 0.3 eV can differ, since a flatter band nearby can outweigh that state.", "The rest of the states lies in shells that aren't named, such as most elements' outer s, or in no orbital, as between the atoms. Most metals' empty p shells aren't projected on, so their neighbours' counts and shares take in part of that weight.", "The empty d shell of Ca is projected on for the shares, and not for the counts.", "The d shell of Ca is wide enough to take in part of the neighbours' states, so its weight in the filled states can be too high.", "The remaining notes are on the crystal's structure and ground state.", "The gap in r²SCAN is typically 20 to 30% too narrow, by our tests."], "values": {"filled_shells": {"B 2p": {"electrons_per_atom": 2.4, "centre_eV": -2.4, "lower_mark_eV": -7.9, "upper_mark_eV": -0.2}, "H 1s": {"electrons_per_atom": 1.0, "centre_eV": -2.59, "lower_mark_eV": -5.7, "upper_mark_eV": -0.3}}, "shares_within_0.3_eV_of_the_valence_band_top_percent": {"B 2p": 81, "H 1s": 17, "Ca 3d": 1, "the rest": 1}, "shares_within_0.3_eV_of_the_conduction_band_bottom_percent": {"Ca 3d": 48, "H 1s": 15, "B 2p": 10, "the rest": 27}, "shares_of_the_highest_filled_state_percent": {"B 2p": 75, "H 1s": 24, "the rest": 1}, "shares_of_the_lowest_empty_state_percent": {"Ca 3d": 41, "H 1s": 18, "B 2p": 8, "the rest": 33}}, "structure": {"cell": {"a": 6.923, "b": 12.484, "c": 10.692, "beta": 90.61}, "sites": [["Ca", "4e", 0, 0.1703, 0.25], ["B", "8f", 0.0371, 0.163, 0.9066], ["B", "8f", 0.083, 0.0486, 0.8133], ["B", "8f", 0.0837, 0.2783, 0.8137], ["B", "8f", 0.1558, 0.2337, 0.6639], ["B", "8f", 0.1586, 0.0917, 0.6622], ["B", "8f", 0.2306, 0.163, 0.7995], ["H", "8f", 0.0679, 0.1628, 0.0167], ["H", "8f", 0.1055, 0.3378, 0.1625], ["H", "8f", 0.1448, 0.3599, 0.8573], ["H", "8f", 0.1481, 0.0309, 0.3612], ["H", "8f", 0.2297, 0.4575, 0.3987], ["H", "8f", 0.2347, 0.2155, 0.3988]], "relaxed_in": "r²SCAN", "starting_structure": "a calculated one from the Materials Project"}, "ground_state": {"method": "r²SCAN", "program": "our DFT code", "energy_above_hull_meV_per_atom": 0, "magnetic_order": "none"}, "run_times": {"this_property": ["Our DFT code, r²SCAN single point with density of states, 2 runs (50 atoms, 48 k-points, 486-point k-mesh for the density of states): 62 to 64 s each on 16 vCPUs (AMD EPYC).", "Of these, the runs added for the analysis of the shells (methods run: r²SCAN) used 17 vCPU-minutes.", "Of these, the runs added for the analysis of the band edges (methods run: r²SCAN) used 17 vCPU-minutes.", "A calculation may also rest on runs that weren't added for it."]}}